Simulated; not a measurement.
{"formula": "Zn2TiO4", "space_group": "Fd-3m", "property": "effective masses", "method": {"name": "r²SCAN without spin–orbit coupling or phonons, as the bare bands' conductivity masses, averaged over each edge's carriers at 300 K", "program": "The DFT code and BoltzTraP2 26.3.1"}, "notes": ["The distance to the next band is the least at one k-point, among the states within 0.1 eV of the edge.", "Coordinates of k are in the reciprocal axes of the conventional cell.", "The remaining notes are on the crystal's structure and ground state.", "In a wide-gap oxide of Ti, V, Nb, Ta, Mo or W, the gap in r²SCAN is typically 0 to 15% below the measured edge of absorption, by our tests."], "caution": "Some of these results are doubtful; see the notes after them.", "values": {"electron_mass_mₑ": 4.5, "electron_density_of_states_mass_mₑ": 17, "effective_density_of_conduction_states_at_300_K_per_cm3": 1.8e+21, "conduction_bottom_at": "near k = (1, 0.26, 0.23)", "distance_to_the_next_conduction_band_eV": 0.0, "hole_mass_mₑ": 1.8, "hole_density_of_states_mass_mₑ": 3.5, "effective_density_of_valence_states_at_300_K_per_cm3": 1.6e+20, "valence_top_at": "Γ", "distance_to_the_next_valence_band_eV": 0.0}, "structure": {"origin_choice": 2, "cell": {"a": 8.436}, "sites": [["Zn", "16c", 0, 0, 0], ["Ti", "8b", 0.375, 0.375, 0.375], ["O", "32e", 0.2491, 0.2491, 0.2491]], "relaxed_in": "r²SCAN", "starting_structure": "a calculated one from the Open Quantum Materials Database"}, "ground_state": {"method": "r²SCAN", "program": "dft", "energy_above_hull_meV_per_atom": 52, "magnetic_order": "none"}, "notes_on_the_results": {"notes": ["Three bands meet at the valence top, to within 5 meV.", "The remaining notes are on the crystal's structure and ground state.", "Another structure of this formula, a measured one (COD 1544334) in space group P4_322, lies 39 meV per atom below the crystal."], "on_the_method": {"known_error": "We have no test on bands as narrow as its electrons', whose masses depend strongly on the functional, and whose real carriers often hop as small polarons, while in our tests the holes' masses of nine semiconductors were 13% off HSE06's."}}, "run_times": {"this_property": ["r²SCAN single point with band energies, 2 runs (14 atoms, 4×4×4 k-mesh): 6 s (bands at 1 k-point) and 8 s (bands at 20 k-points) on 4 vCPUs (AMD EPYC).", "r²SCAN single point with band energies, 4 runs (14 atoms, 4×4×4 k-mesh): from 8 s (bands at 124 k-points) to 14 s (bands at 320 k-points) on 16 vCPUs (AMD EPYC), summing to 42 s.", "BoltzTraP2, band interpolation and Boltzmann transport (14 atoms, 8 bands, 299 irreducible k-points): 7 s on 4 vCPUs (AMD EPYC).", "Together these used 13 vCPU-minutes."]}}